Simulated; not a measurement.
{"formula": "CdZn4Se5", "space_group": "R3m", "property": "self-trapping of a carrier as a small polaron", "of": {"carrier": "electron"}, "method": {"name": "r²SCAN supercell at one k-point, searched from several distortions in PBEsol, with the carrier's self-interaction avoided by taking its energy from an orbital of the distorted, neutral cell and its forces from a run with a twentieth of it", "program": "VASP 6.6.1, with our DFT code for the permittivities", "known_error": "In 34 cases in oxides and halides, of which only three were free holes, it agreed with measurement on whether a carrier traps itself."}, "notes": ["A starting distortion around a single atom was calculated for Zn, and for no other element. A lower state may have been missed, since the starting structures covered three of the four sites of Zn.", "Only a few of the crystal's bonds and sites were distorted, so a trap elsewhere isn't ruled out.", "The remaining notes are on the crystal's structure and ground state.", "The gap in r²SCAN is typically 20 to 30% too narrow, by our tests."], "caution": "The crystal's structure or ground state is in some doubt; see the notes after the results.", "values": {"trapping_energy_eV": 0.0}, "structure": {"cell": {"a": 4.061, "c": 50.14}, "sites": [["Cd", "3a", 0, 0, 0], ["Zn", "3a", 0, 0, 0.1979], ["Zn", "3a", 0, 0, 0.4018], ["Zn", "3a", 0, 0, 0.5958], ["Zn", "3a", 0, 0, 0.7998], ["Se", "3a", 0, 0, 0.0526], ["Se", "3a", 0, 0, 0.2468], ["Se", "3a", 0, 0, 0.4507], ["Se", "3a", 0, 0, 0.6445], ["Se", "3a", 0, 0, 0.8487]], "relaxed_in": "r²SCAN", "starting_structure": "a calculated one from the Alexandria database"}, "ground_state": {"method": "r²SCAN", "program": "our DFT code", "energy_above_hull_meV_per_atom": 17, "magnetic_order": "none"}, "notes_on_the_results": {"notes": ["The supercell has 70 atoms, and its images lie 10.7 Å apart. In that cell, at one mean-value k-point, away from Γ, VASP relaxed four starting distortions with PBEsol, in which none bound the electron, and then the likeliest of them with r²SCAN. In r²SCAN, at that k-point, the undistorted cell's lowest empty orbital is 57% on Se, 32% on Zn and 11% on Cd, counting only what lies within spheres about the atoms, which would miss much of it if it is s-like.", "No self-trapped electron was found. From the likeliest starting structure it spread too far to count as localised in both functionals, even when the forces that it exerts on the atoms were artificially increased. So the trapping energy is given as 0. A large polaron, wider than the cell, isn't ruled out.", "The remaining notes are on the crystal's structure and ground state.", "Another structure of this formula, one from the Materials Project in space group I-4m2, lies 8 meV per atom below the crystal."]}, "run_times": {"this_property": ["Our DFT code, r²SCAN single point (10 atoms, 49 k-points): 9 s on 4 vCPUs (AMD EPYC).", "Our DFT code, r²SCAN DFPT Γ-point phonons, permittivity and Born charges with their ground state (10 atoms, 121 k-points, further k-points of its own for the field's response): 79 s on 16 vCPUs (AMD EPYC).", "pydefect, finite-size charge corrections: 3 s on 4 vCPUs (AMD EPYC)."]}}